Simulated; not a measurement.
{"fragment": "cyclo[C(CCH2)CHCHCHCH]", "formula": "C7H6", "face": "δ-Ni₂Si(100)", "about": "Part of a network of reactions for the thermal atomic layer deposition of Ni2Si on itself. The slab was cut from the crystal at rev-vdW-DF2's lattice (a = 5.016, b = 3.715, c = 7.040 Å), and is 6.9 Å thick, with its lowest 44% of atoms held and Ni outermost. In rev-vdW-DF2 it had the lowest surface energy, by only 1 to 3%, of 57 endings of 9 low-index faces that aren't polar, each in its smallest cell, at chemical potentials midway between those of the film's equilibria with its two neighbouring solids. In rev-vdW-DF2's tests of this slab with Cl, CO and an adatom, a finer k-mesh than the energies' moved an energy of adsorption by up to 0.007 eV (0.5%), a wider cell (where the site was the same) by 0.009 eV (0.7%), and more held layers by 0.07 eV (5.0%), where the percentages are of those energies' mean size. The film is taken to be this form of the crystal, though it may grow in another, or be amorphous.", "method": "Plane-wave PAW DFT. rev-vdW-DF2 made the structures and vibrations, from starts that learned potentials proposed, and r²SCAN+rVV10, optB88-vdW and RPBE are single points on those structures. optB88-vdW is close kin to rev-vdW-DF2, so their agreement shows little, and RPBE has no dispersion, so it binds large fragments too weakly. A star marks what is adsorbed. Each fragment is alone in its cell on a clean face, where a film that grows is crowded and rough. Energies are electronic, with no zero-point energy unless they say so. The slab is Ni48Si24, with its lowest 32 atoms held, in a cell of 1.05 nm² by 22.5 Å, with a dipole correction. Its k-mesh is 2×2 shifted for structures and 3×3 for energies, which are extrapolated from a Gaussian smearing of 0.2 eV. Each energy had a search for lower electronic states. rev-vdW-DF2's also tested for a magnet, and the other methods have spin only where it found one. Free molecules and solids were relaxed in rev-vdW-DF2 too, in cells and meshes of their own, and each method has one cutoff for them and the slab. Atoms count as bonded within 1.22 times the sum of their covalent radii plus 0.1 Å, and hollows of different stacking aren't told apart. Wavenumbers are with the slab held still, so by the reduced mass the stretch of a bond to one of its atoms is too low, by up to about half where that atom is much the lighter.", "search": "The learned potential PET-MAD relaxed 112 starts, which were made by docking it at random sites. It then tried 96 changes to the lowest. Another learned potential relaxed 144 more starts. DFT relaxed 4 of the proposed structures.", "known_errors": ["Against 9 binding energies of H, O and small molecules on Ru, Rh and Ir, derived from measurements, the mean absolute error was 0.33 eV (29% of the mean size) in rev-vdW-DF2, 0.49 (43%) in r²SCAN+rVV10, 0.33 (29%) in optB88-vdW and 0.29 (25%) in RPBE. In rev-vdW-DF2, all of them were too strong. RPBE's error is mostly that of NH₃ and two alkanes, which it binds too weakly or not at all. In rev-vdW-DF2, 7 differences between them of over 0.2 eV (0.61 on average) were 25% off, and 100% had the right sign. So rev-vdW-DF2 missed our pass mark (0.2 eV and 25%, with differences under 50% off and 85% right in sign). Trends between faces are barely tested. No measured case had a halogen, a precursor or a large ligand, or was on Mo or a compound.", "A random 75 early fragments were searched again, about three times as hard and from another seed. In rev-vdW-DF2 that found a state over 0.1 eV lower (3% of a mean formation energy) in 6 of them, by at most 0.8 eV. The larger ones among them had had about 50 to 65 starts on PET-MAD, where later ones have 112."], "first_starts_that_became_something_else_on_PET-MAD": {"cyclo[C(CCH2)CCHCHCH]* + H*": 1}, "adsorption_energy_eV": {"reaction": "cyclo[C(CCH2)CHCHCHCH](g) → cyclo[C(CCH2)CHCHCHCH]*", "rev-vdW-DF2": -3.0, "r²SCAN+rVV10": -3.34, "optB88-vdW": -2.8, "RPBE": -1.36, "range": "1.98 eV, 75% of their mean size (0.54 eV without RPBE)", "signs": "agree"}, "formation_energy_eV": {"reaction": "7 CH4(g) → cyclo[C(CCH2)CHCHCHCH]* + 11 H2(g)", "rev-vdW-DF2": 7.19, "r²SCAN+rVV10": 8.07, "optB88-vdW": 7.29, "RPBE": 9.48, "range": "2.29 eV, 29% of their mean size (0.88 eV without RPBE)", "signs": "agree"}, "desorption": {"about": "Whole, by detailed balance with an ideal gas, assuming that every collision sticks with no barrier, on 15 sites a nm². It may react sooner. The adsorbate's atoms vibrate harmonically on a rigid slab, with imaginary modes and those under 50 cm⁻¹ raised to that, which understates the entropy of what is loosely bound.", "°C": [200, 300, 400], "rev-vdW-DF2_zero_point_change_on_adsorbing_eV": 0.02, "free_energy_of_adsorption_at_10_Pa_eV": {"rev-vdW-DF2": [-1.52, -1.22, -0.92], "r²SCAN+rVV10": [-1.86, -1.56, -1.26], "optB88-vdW": [-1.33, -1.02, -0.72], "RPBE": [0.12, 0.42, 0.72]}, "log10_rate_constant_per_s": {"rev-vdW-DF2": [-12.3, -6.8, -3.0], "r²SCAN+rVV10": [-15.9, -9.8, -5.6], "optB88-vdW": [-10.2, -5.1, -1.6], "RPBE": [5.2, 7.6, 9.3], "range": [21.1, 17.4, 14.9], "range_without_RPBE": [5.7, 4.7, 4.0]}}, "in_rev-vdW-DF2": {"bonded": "C to 1 Ni (×5); C to 2 Ni", "bonds_to_the_slab_Å": {"C1–Ni(s)": [2.09], "C4–Ni(s)": [1.98, 2.03], "C6–Ni(s)": [2.08], "C8–Ni(s)": [2.21], "C10–Ni(s)": [2.08], "C12–Ni(s)": [2.11]}, "own_bonds_Å": {"C1–C4": 1.41, "C4–C5": 1.46, "C5–C6": 1.45, "C6–C8": 1.43, "C8–C10": 1.46, "C5–C12": 1.45, "C10–C12": 1.43}, "bader_charge_e": -0.57, "bader_charges_e": {"C1": -0.13, "C4": -0.27, "C5": -0.05, "C6": -0.12, "C8": -0.1, "C10": -0.11, "C12": -0.12}, "work_function_eV": {"clean": 4.95, "with_it": 4.4}, "d_band_centre_of_the_bonded_atoms_when_clean_eV": -1.48, "largest_move_of_a_slab_atom_Å": 0.49, "wavenumbers_cm-1": "91 104 175 223 248 259 290 310 452 483 561 611 650 690 729 746 784 792 826 865 879 967 1002 1019 1037 1156 1183 1252 1293 1304 1369 1384 1445 2990 3075 3101 3112 3119 3129", "poses_and_their_eV_above_it_on_the_structures_mesh": [["C to 1 Ni (×5); C to 2 Ni", 0.0], ["C to 1 Ni (×4); C to 2 Ni", 0.28], ["C to 1 Ni (×3); C to 1 Ni and 1 Si", 0.34]], "structure_Å": "C1 0.00 0.00 2.01; H2 -0.62 0.90 2.03; H3 -0.17 -0.69 2.85; C4 1.22 -0.03 1.31; C5 2.20 -1.05 1.63; C6 3.64 -0.85 1.57; H7 4.09 0.14 1.70; C8 4.27 -2.11 1.80; H9 5.32 -2.26 2.03; C10 3.22 -3.10 2.04; H11 3.40 -4.09 2.46; C12 1.96 -2.44 1.95; H13 0.99 -2.85 2.23; Ni(s) -0.24 -0.72 0.07; Ni(s) 1.54 1.04 -0.33; Ni(s) 4.24 -1.47 -0.32; Ni(s) 2.48 -3.32 0.11"}, "run_times": ["a search for a fragment's poses with the learned potential PET-MAD (85 atoms): 579 s on 16 vCPUs (AMD EPYC).", "relaxations with a learned potential, and not DFT (85 atoms): 21 s on one shared H100.", "rev-vdW-DF2 relaxation of a slab, 5 runs (72 to 85 atoms): 23 to 205 s each on 16 vCPUs (AMD EPYC, Intel Xeon).", "rev-vdW-DF2 single point on a slab, with a search for lower electronic states, 3 runs (72 to 85 atoms): 21 to 224 s each on 16 vCPUs (AMD EPYC).", "r²SCAN+rVV10 single point on a slab, with a search for lower electronic states, 2 runs (72 to 85 atoms): 89 to 214 s each on 16 vCPUs (AMD EPYC, Intel Xeon).", "optB88-vdW single point on a slab, with a search for lower electronic states, 2 runs (72 to 85 atoms): 32 to 58 s each on 16 vCPUs (AMD EPYC).", "RPBE single point on a slab, with a search for lower electronic states, 2 runs (72 to 85 atoms): 26 to 33 s each on 16 vCPUs (AMD EPYC).", "rev-vdW-DF2 force constants of an adsorbate by finite differences in the DFT code, 3 runs (85 atoms): 321 to 953 s each on 16 vCPUs (AMD EPYC, Intel Xeon)."]}